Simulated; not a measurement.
{"formula": "TaNb2Se6", "space_group": "C2/m", "property": "plasma frequency and Fermi velocity", "method": {"name": "r²SCAN+rVV10", "program": "The DFT code and BoltzTraP2 26.3.1", "known_error": "In our tests on 28 metals, its plasma frequencies missed the measured ones by 13% in the median and were mostly too high, most of all in the magnets Fe and FeSn, at 1.7 and 2.6 times the measured."}, "notes": ["BoltzTraP2 interpolated the bands from 2224 irreducible k-points. The sums over the Fermi surface are at 300 K, without spin–orbit coupling, averaged over magnetic domains. The plasma frequency is Drude's, unscreened. All electrons are taken to have one mean free path λ, which isn't calculated. Correlations that make electrons heavier are left out.", "These are the figures of the magnetic order that is given, and can change much with that order."], "caution": "The crystal's structure or ground state is in some doubt; see the notes after the results.", "structure": {"cell": {"a": 13.887, "b": 3.491, "c": 8.776, "beta": 110.15}, "sites": [["Ta", "2a", 0, 0, 0], ["Nb", "4i", 0.3242, 0, 0.6495], ["Se", "4i", 0.027, 0, 0.3064], ["Se", "4i", 0.3144, 0, 0.3529], ["Se", "4i", 0.3582, 0, 0.9709]], "relaxed_in": "r²SCAN+rVV10", "starting_structure": "a calculated one from the Alexandria database"}, "values": {"plasma_frequency_eV": 2.48, "rms_fermi_velocity_1e5_m_per_s": 3.52, "resistivity_times_mean_free_path_1e-16_ohm_m2": 30.9, "lowest_plasma_frequency_eV": 1.34, "highest_plasma_frequency_eV": 3.63, "resistivity_times_mean_free_path_along_best_axis_1e-16_ohm_m2": 16.2, "resistivity_times_mean_free_path_along_worst_axis_1e-16_ohm_m2": 78.2}, "ground_state": {"method": "r²SCAN+rVV10", "program": "dft", "energy_above_hull_meV_per_atom": 31, "magnetic_order": "antiferromagnetic", "kind_of_order_is_decided_in_this_method": false}, "notes_on_the_results": {"notes": ["The plasma frequency is 3.63 eV along b, 1.87 at 8° from [101] and 1.34 at 19° from [10−1], with a root mean square of 2.48. On their own k-mesh, these sums have 0.42 states per eV and atom at the Fermi level.", "The resistivity times λ is 16.2 × 10⁻¹⁶ Ω m² along b, 44.4 at 15° from [101] and 78.2 at 12° from [10−1], with a harmonic mean of 30.9.", "The remaining notes are on the crystal's structure and ground state.", "The magnetic order is undecided, since the lowest states are too close to rank with confidence. Only some starts reach its moments, and DFT often gives such a metal moments that the real one lacks, so this one's may not be real."]}, "run_times": {"this_property": ["r²SCAN+rVV10 single point with band energies, 12 runs (18 atoms, 240 k-points, spin-polarised): from 96 s (bands at 106 k-points) to 3.1 min (bands at 320 k-points) on 16 vCPUs (AMD EPYC), summing to 29 min.", "BoltzTraP2, band interpolation and Boltzmann transport, 4 runs (18 atoms, 14 bands): from 3 s (106 irreducible k-points) to 25 s (2,224 irreducible k-points) on 4 vCPUs (AMD EPYC), summing to 37 s.", "Together these used 7.9 vCPU-hours."]}}